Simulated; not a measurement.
{"formula": "CaZn3Al", "space_group": "I4mm", "property": "orbital make-up of the electronic states", "method": {"name": "r²SCAN, with Löwdin's projections of the states", "program": "our DFT code", "known_error": "In our tests on 61 crystals, our DFT code and VASP agreed within 0.05 eV on a centre and 1 point on a share nine times in ten, but another choice of orbitals often changes a share by 10 to 60% of itself, and typically moves a centre by 0.1 eV, or by 0.3 for an early metal's d and 0.7 for a metal's p."}, "notes": ["Our DFT code projects the states on free atoms' orbitals, made orthogonal by Löwdin's method, and our own script averages over energy, so counts and shares are approximate.", "A shell's centre is the mean energy of the middle 80% of its filled states, over all its element's atoms, and its marks are the means around their 10% and 90% points. Its count includes its share of the bonds, so a formally empty shell has one too.", "In our tests against measurement (in arXiv:1505.05245 and arXiv:2007.11150), r²SCAN put the d states of Zn and Cd 1.6 to 3.2 eV too high.", "Energies are from the Fermi level, and states are counted down to −17 eV. A shell may have gaps between its marks, so its centre is a mean and needn't be a level. Weight in a distant band can pull a mark far out, and the centre too.", "Densities of states are of both spins, and are converged to about 5%, except beside narrow peaks and in dips. Those at the Fermi level are averaged over about 0.1 eV, so beside a steep edge they take in its tail.", "The empty d shell of Ca is projected on for the shares, and not for the counts.", "The d shell of Ca is wide enough to take in part of the neighbours' states, so its weight at the Fermi level can be too high."], "caution": "Some of these results are doubtful; see the notes after them.", "values": {"filled_shells": {"Zn 3d": {"electrons_per_atom": 10.0, "centre_eV": -7.45, "lower_mark_eV": -7.9, "upper_mark_eV": -7.0}, "Al 3p": {"electrons_per_atom": 3.4, "centre_eV": -2.41, "lower_mark_eV": -6.3, "upper_mark_eV": -0.4}}, "states_at_the_fermi_level_per_eV_per_atom": 0.39, "mean_states_per_eV_per_atom_in_ranges_from_the_fermi_level": {"−1.5 to 0 eV": 0.43, "−0.3 to 0 eV": 0.4, "0 to 0.3 eV": 0.38, "0 to 1.5 eV": 0.3}, "shares_at_the_fermi_level_percent": {"Al 3p": 31, "Ca 3d": 26, "Zn 3d": 2, "the rest": 42}, "states_at_the_fermi_level_per_eV_per_atom_of_its_element": {"Ca 3d": 0.51, "Zn 3d": 0.01, "Al 3p": 0.6}}, "structure": {"cell": {"a": 4.218, "c": 10.708}, "sites": [["Ca", "2a", 0, 0, 0], ["Zn", "2a", 0, 0, 0.3884], ["Zn", "4b", 0, 0.5, 0.2569], ["Al", "2a", 0, 0, 0.6229]], "relaxed_in": "r²SCAN", "starting_structure": "a calculated one from the Alexandria database"}, "ground_state": {"method": "r²SCAN", "program": "our DFT code", "energy_above_hull_meV_per_atom": 56, "magnetic_order": "none"}, "notes_on_the_results": {"notes": ["Within 1.5 eV of the Fermi level the density of states, per eV and atom and averaged over about 0.1 eV, is highest (0.53) at −0.65 eV. It stays above half of that from −2.38 to +1.13 eV, which reaches beyond those 1.5 eV. Within 1.5 eV of the Fermi level it is lowest (0.16) at the upper end of that range.", "The rest of the states lies in shells that aren't named, such as most elements' outer s, or in no orbital, as between the atoms. At the Fermi level it is so large that the named shells are a poor description. Most metals' empty p shells aren't projected on, so their neighbours' counts and shares take in part of that weight."]}, "run_times": {"this_property": ["Our DFT code, r²SCAN single point with density of states, 2 runs (5 atoms, 9×9×9 k-mesh, 17×17×17 k-mesh for the density of states): 50 to 53 s each on 4 vCPUs (Intel Xeon).", "Of these, the runs added for the analysis of the shells (methods run: r²SCAN) used 3.3 vCPU-minutes.", "Of these, the runs added for the analysis of the Fermi level (methods run: r²SCAN) used 3.5 vCPU-minutes.", "A calculation may also rest on runs that weren't added for it."]}}